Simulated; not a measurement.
{"formula": "U2AsN2", "space_group": "P-3m1", "property": "optical response and colour of a metal", "method": {"name": "r²SCAN", "program": "dft", "known_error": "In our tests on 21 metals, its reflectance near 633 nm missed the measured one by 4 percentage points in the median, but by 19 to 28 in copper, TiN and AuAl₂, and in an earlier test by 38 in VN."}, "notes": ["The spectrum is that of independent particles, without local fields or spin–orbit coupling. The free electrons' damping isn't calculated, but taken as 0.1 eV. The transitions between bands are smeared by 0.1 eV, and their lifetimes, which would smooth peaks and dips, are left out.", "A reflectance is a flat surface's at normal incidence, and the colour is that of its mirror reflection in daylight. They and ε are means over polarisations. The film is free-standing and has that mean ε, and the sunlight is AM1.5G. The sphere is far smaller than the wavelength, and a value for a range is a mean over photon energy.", "These are the figures of the magnetic order that is given, and can change much with that order. The plasma energy and colour can be far off if the moments are false. Correlation, which makes the electrons of a narrow f band heavier, is left out, so the real plasma energies are probably lower. r²SCAN misplaces the f levels of uranium, so the transitions from or to them are unreliable.", "The lowest plasmon is taken as the first energy at which ε₁ rises through zero with an ε₂ under 2, or under 5 if that zero is sharp. The strongest peak of energy loss can lie far higher. Over 8 eV ε₁ often grazes zero, so the plasmon can be many eV wide, and another zero could have counted. Its energy hasn't been tested against measurement.", "The remaining notes are on the crystal's structure and ground state.", "A partly filled 5f shell has several states in r²SCAN, and a calculation can end in one that is up to 0.1 eV per atom above the lowest, with another gap and another ranking of the magnetic orders. In our tests, r²SCAN's volumes for metals with moments on uranium ran from 4% too small to 7% too large. In our tests against measurement, r²SCAN bound U₂N₃ too strongly, by 0.12 to 0.15 eV per atom, though it had UN's formation energy right.", "DFT can miss strong correlation in the 5f bands of uranium, so the real states at the Fermi level may be quite different.", "r²SCAN can give a metal moments that are too large, or that the real one lacks, and can choose the wrong order."], "caution": "The crystal's structure or ground state is in some doubt; see the notes after the results.", "structure": {"cell": {"a": 3.84, "c": 6.803}, "sites": [["U", "2d", "1/3", "2/3", 0.2915], ["As", "1a", 0, 0, 0], ["N", "2d", "1/3", "2/3", 0.6265]], "relaxed_in": "r²SCAN", "starting_structure": "a calculated one from the Materials Project"}, "values": {"unscreened_plasma_energy_of_free_electrons_eV": 1.22, "polarisation_of_plasmon_and_onset": "none, as they are those of the mean ε", "lowest_plasmon_eV": 16.47, "interband_onset_eV": null, "reflectance_percent": {"450 nm": 41, "550 nm": 43, "633 nm": 45, "650 nm": 45}, "permittivity_at_633_nm": {"ε1": 12, "ε2": 15}, "interband_ε2": {"0.5 eV": 34, "0.75 eV": 16, "1 eV": 11, "1.25 eV": 6.9, "1.5 eV": 7.4, "2 eV": 16, "3 eV": 12, "5 eV": 8.2}, "colour_CIELAB": {"L*": 72, "a*": 1, "b*": 3, "C*": 3}, "sunlight_absorbed_by_an_opaque_piece_percent": 59, "daylight_through_a_10_nm_film_percent": 28, "width_of_hyperbolic_range_eV": 0.0, "absorption_of_a_small_sphere_in_water_um2_per_um3": {"400 to 700 nm": 13, "700 to 1350 nm": 4.2}, "mean_interband_ε2_from_800_to_2500_nm": 13}, "ground_state": {"method": "r²SCAN", "program": "dft", "energy_above_hull_meV_per_atom": 0, "magnetic_order": "ferromagnetic"}, "notes_on_the_results": {"notes": ["The mean ε₁ first rises through zero at 0.11 eV, but with an ε₂ of 102 that is too damped to count as a plasmon. The lowest zero that is sharp, or has little loss, is the plasmon at 16.47 eV.", "Up to 8 eV, the mean ε₂ of the transitions between bands has a local peak of 16 at 2.1 eV. It is already over 1 at 0.3 eV, the lowest energy that is looked at, so no onset is given. A clear window, in which it stays under 1 just above the plasmon, is looked for only where the plasmon lies under 5 eV.", "The absorption of a small sphere of it in water has no strong, clear peak between 0.5 and 5 eV, but rises to 40 μm² per μm³ by 5 eV. The sphere's plasmon needs ε₁ near −3.5 and a small ε₂.", "From 3.12 eV to 3.25 eV, ε₁ is negative for one polarisation and positive for another, and that is the widest of several such stretches. But to count as hyperbolic it has to be larger in size than ε₂ in both, and no such range is 0.05 eV wide. Within that stretch it comes nearest at 3.20 eV, where ε is 4.3 + 10i across c and −0.40 + 9.8i along c.", "The remaining notes are on the crystal's structure and ground state.", "Learned potentials relaxed some other structures of this formula and put them higher, and DFT didn't calculate them, so one may still be lower.", "The ground state's moments on uranium are the spins alone, without the orbital moments that spin–orbit coupling brings. The real moments on uranium, and their order, may be quite different, and in many such metals they vanish."]}, "run_times": {"this_property": ["r²SCAN single point with independent-particle optics (5 atoms, 1,352 k-points, 51 empty bands, spin-polarised): 50 min on 4 vCPUs (AMD EPYC)."]}}